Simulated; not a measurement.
{"material": "amorphous SiO₂/largely crystalline HfO₂ with an oxide layer of 50% Al and 50% Ce, at 10.9×10¹⁴ cations/cm²", "family": "thinner and thicker dipole layers between amorphous silica and largely crystalline hafnia", "design": {"dopant": "Al", "codopant": "Ce", "share": 50, "cations": 12}, "added_cations_1e14_per_cm2": {"Al": 5.44, "Ce": 5.44}, "method": "Learned potentials made this structure. NEP89 quenched the two films, and PET-MAD relaxed them, and then, with every mass set to 25 u, melted the middle of the stack at 5000 K, held it at 3200 K for 4.5 ps, cooled it to 1400 K in 9 ps and then to 100 K, and relaxed it. r²SCAN at 500 eV (PAW, Γ point, dipole correction) then relaxed it for up to 12 steps, towards 0.12 eV/Å. Atoms tagged 0 stayed where the potentials put them, and those tagged 2 moved as one body. The undoped stacks' and crystalline oxides' values were calculated beforehand in the DFT code, with the same PAW files. A threshold shift is the vacuum step of a blank, which is the same stack with a layer of HfO₂, less this stack's. The blank's layer has as many cations as this one. What HSE06 adds to the blank is taken from a blank with eight. No cell was tested for whether bonds still join the silica to the hafnia.", "check_against_measurements": "At this dose the method failed its check. With La, Al and Y, mean shifts from the blank were 0.37 V off, where predicting no shift gives 0.29, though the three came out in the measured order. From the stack with no layer, which wasn't the check's zero, they were 0.20 V off. The measured values were interpolated or scaled from other doses, and the other elements and quantities are unchecked at this one. Measured with Al alone, in other stacks: +40 mV for each 10¹⁴/cm² (Suarez-Segovia et al., IEEE Electron Device Letters), and +0.12 V for 0.56 nm of its oxide (Zheng et al., IEEE Transactions on Electron Devices, 2022). No measured shift was compared for Ce.", "limits": "There is no silicon channel, gate metal or fixed charge, and the layer was put at the interface by hand. The potentials have no explicit long-range electrostatics. PET-MAD's energies favour large dipoles more than r²SCAN's do, so it probably exaggerates differences between layers. The slab's free faces can set its gap. The melt's height is fixed by an assumed volume for each oxide, which the added thickness mostly repeats.", "note": "This is one small glass. Its step scatters from glass to glass by 0.6 to 1.2 V, depending on the layer, so only the mean of many is a prediction. A state's shares are as the DFT code divides it among the atoms, and another division would give other shares.", "zero_of_the_shifts": "The blank only adds HfO₂ to HfO₂, which should shift nothing, yet its vacuum step lies 0.41 ± 0.05 V from that of the stack with no layer, for an unknown cause. So the zero of these shifts is unsure by about that much, and those from the blank were mostly more negative than the measured ones.", "threshold_shift_of_all_cells_V": {"mean": -0.475, "standard_error": 0.065, "cells": 122, "mean_from_the_stack_with_no_layer": -0.058}, "r2SCAN": {"vacuum_step_hafnia_less_silica_eV": -1.004, "slab_gap_eV": 0.622, "highest_filled_state_shares": {"Si": 0.0, "O": 0.95, "Hf": 0.04, "Al": 0.0, "Ce": 0.0}, "lowest_empty_state_shares": {"Si": 0.0, "O": 0.04, "Hf": 0.0, "Al": 0.0, "Ce": 0.96}, "threshold_shift_V": -0.041, "largest_force_left_eV_per_angstrom": 0.119, "dopants": {"Al": {"effective_coordination_number": 4.44, "oxygen_bond_angstrom": 1.821, "share_of_its_oxygens_on_Si": 0.54, "share_of_its_oxygens_on_Hf": 0.33}, "Ce": {"effective_coordination_number": 5.68, "oxygen_bond_angstrom": 2.287, "share_of_its_oxygens_on_Si": 0.43, "share_of_its_oxygens_on_Hf": 0.5}}, "Si_O_Si_bridges": 37, "oxygens_on_one_Si": 22, "O_O_bonds": 0}, "structure_from_the_learned_potentials": {"cell_angstrom": [10.5, 10.5, 30.0], "elements": "Si O O Si Si Si Si O O Si Si O Si O O O O O O Si O O Si O O O O Si O Si O Si O O O O O O Si O O O Si O Si O Si Si O Si O Si Si O O Si O O O O O O O Si O Si O O O O O O O O O Hf Hf Hf O O O Hf O Hf O Hf O Hf Hf Hf O O O Hf O O Hf Hf O O Hf Hf O O O Hf O O Hf O O Hf O O O O O Hf Hf O O Hf O O Hf O O Hf Hf O O O O O O O O O O O Hf O O O O Al O Ce O O O O O Ce Al O Ce O O Al Ce O O O O Al O O Ce O O O Al O Ce O Al", "tags": "000110000011010101110110011001011111011101001111100011011110010010101010121212222212222122112112112121211122111211212122112212222111211211211122111111111111111111111111111111111", "positions_angstrom": [[0.76, 0.581, 5.78], [4.452, 4.374, 7.946], [8.65, 3.185, 6.669], [2.428, 3.95, 11.877], [9.042, 3.539, 10.158], [4.683, 7.5, 6.479], [5.706, 1.906, 5.872], [0.191, 9.733, 6.486], [2.17, 0.05, 5.127], [8.631, 1.666, 6.08], [8.656, 5.738, 12.349], [9.889, 6.836, 12.568], [9.533, 9.768, 7.629], [1.044, 1.203, 13.912], [4.379, 6.017, 5.866], [9.581, 2.013, 10.182], [1.183, 1.844, 6.705], [0.277, 0.221, 11.564], [9.291, 4.547, 11.434], [1.309, 1.185, 12.331], [5.341, 3.475, 5.608], [5.196, 7.538, 10.248], [6.367, 3.702, 11.273], [3.704, 10.429, 7.382], [3.813, 7.754, 7.835], [5.696, 5.044, 10.626], [1.763, 5.36, 12.198], [9.352, 4.511, 7.273], [2.787, 3.875, 5.969], [6.743, 1.982, 15.562], [4.206, 8.718, 5.489], [7.686, 8.936, 15.9], [9.952, 10.036, 9.187], [2.377, 9.539, 16.087], [5.675, 3.071, 14.903], [5.386, 9.835, 9.062], [7.197, 1.58, 5.33], [5.502, 2.369, 11.454], [3.553, 3.427, 9.056], [6.932, 4.169, 12.714], [8.646, 0.603, 7.322], [3.319, 4.073, 10.506], [1.56, 3.396, 6.916], [2.054, 3.38, 8.462], [4.368, 8.516, 9.244], [1.372, 2.684, 11.696], [3.292, 9.368, 11.815], [4.537, 5.958, 16.15], [2.774, 0.431, 12.111], [7.62, 7.162, 7.628], [9.89, 1.242, 5.087], [4.726, 0.668, 8.412], [6.388, 6.472, 10.428], [6.249, 1.311, 16.963], [8.622, 8.436, 7.625], [9.553, 0.411, 10.521], [7.284, 6.675, 9.111], [3.993, 1.841, 9.279], [6.851, 0.982, 14.2], [9.582, 4.357, 8.869], [0.354, 4.46, 6.637], [2.356, 8.231, 12.427], [4.675, 0.869, 5.152], [4.265, 4.461, 6.321], [7.433, 6.69, 11.691], [3.661, 10.243, 5.757], [3.201, 9.118, 10.181], [8.454, 5.859, 7.044], [0.859, 7.221, 14.44], [5.608, 1.663, 7.489], [7.448, 3.338, 10.126], [6.298, 7.531, 6.741], [3.809, 0.884, 15.018], [6.655, 1.49, 24.911], [5.006, 8.576, 21.254], [5.216, 1.488, 23.385], [6.359, 1.404, 19.311], [10.472, 4.984, 23.381], [6.329, 10.237, 23.098], [9.099, 4.983, 24.849], [3.803, 6.744, 22.906], [10.467, 1.488, 23.382], [7.705, 8.46, 21.141], [5.214, 8.49, 23.391], [3.801, 10.242, 22.903], [7.802, 10.237, 24.483], [9.061, 3.228, 22.898], [3.629, 6.774, 20.766], [7.805, 6.736, 24.484], [7.805, 3.233, 24.481], [4.16, 7.518, 16.562], [2.495, 8.499, 21.094], [3.843, 8.494, 24.863], [1.065, 5.078, 19.562], [10.219, 8.445, 21.244], [9.055, 6.738, 22.899], [3.604, 10.257, 20.744], [8.797, 10.293, 20.831], [1.403, 8.489, 24.91], [7.546, 6.85, 19.236], [2.552, 6.738, 24.488], [8.944, 3.084, 20.674], [6.338, 3.237, 23.09], [7.743, 2.863, 18.935], [2.505, 5.006, 20.968], [3.729, 3.278, 20.74], [1.088, 3.236, 23.09], [6.66, 4.984, 24.911], [1.578, 1.581, 18.866], [3.017, 1.274, 17.511], [9.787, 6.496, 16.237], [2.554, 3.236, 24.484], [5.124, 3.068, 19.3], [2.504, 1.611, 20.702], [1.081, 6.738, 23.097], [2.51, 3.533, 18.883], [1.079, 10.239, 23.097], [8.798, 6.646, 20.849], [2.55, 10.239, 24.487], [9.095, 8.488, 24.854], [10.074, 10.248, 19.276], [1.865, 1.153, 15.723], [3.845, 1.489, 24.86], [3.81, 3.235, 22.902], [6.31, 8.469, 19.671], [6.33, 6.739, 23.1], [1.408, 4.986, 24.91], [10.466, 8.489, 23.383], [5.221, 4.986, 23.386], [10.036, 6.69, 19.19], [7.445, 10.137, 19.221], [0.346, 8.613, 17.572], [9.051, 10.239, 22.896], [4.987, 4.99, 21.195], [10.142, 1.483, 21.278], [6.655, 8.487, 24.913], [4.992, 1.37, 21.165], [7.627, 1.479, 20.968], [1.402, 1.492, 24.912], [10.256, 4.996, 21.204], [0.965, 8.535, 19.651], [7.992, 3.106, 15.55], [3.848, 4.987, 24.855], [9.095, 1.483, 24.856], [1.623, 3.108, 16.167], [8.802, 6.726, 17.732], [7.764, 4.84, 20.805], [4.385, 9.928, 16.698], [3.018, 5.481, 15.655], [8.219, 10.372, 11.316], [3.386, 3.43, 13.082], [4.847, 9.578, 12.389], [5.863, 5.725, 15.263], [9.769, 3.728, 16.902], [9.543, 6.949, 14.532], [8.307, 4.999, 17.658], [6.297, 4.899, 19.095], [6.184, 9.291, 15.391], [1.151, 5.185, 17.491], [9.903, 10.127, 17.512], [1.685, 7.29, 16.415], [8.451, 5.529, 14.003], [4.485, 4.874, 17.424], [4.916, 10.076, 19.061], [8.395, 8.355, 14.493], [1.242, 6.913, 12.732], [5.012, 6.882, 19.315], [2.153, 6.879, 19.2], [7.018, 9.638, 12.943], [10.445, 3.253, 19.12], [0.312, 1.098, 17.15], [2.161, 10.116, 19.244], [6.881, 4.465, 14.499], [8.612, 10.174, 16.375], [4.636, 1.761, 13.278], [7.625, 7.894, 17.11], [2.698, 4.24, 17.07]]}, "structure_after_r2SCAN": {"cell_angstrom": [10.5, 10.5, 30.0], "elements": "Si O O Si Si Si Si O O Si Si O Si O O O O O O Si O O Si O O O O Si O Si O Si O O O O O O Si O O O Si O Si O Si Si O Si O Si Si O O Si O O O O O O O Si O Si O O O O O O O O O Hf Hf Hf O O O Hf O Hf O Hf O Hf Hf Hf O O O Hf O O Hf Hf O O Hf Hf O O O Hf O O Hf O O Hf O O O O O Hf Hf O O Hf O O Hf O O Hf Hf O O O O O O O O O O O Hf O O O O Al O Ce O O O O O Ce Al O Ce O O Al Ce O O O O Al O O Ce O O O Al O Ce O Al", "tags": "000110000011010101110110011001011111011101001111100011011110010010101010121212222212222122112112112121211122111211212122112212222111211211211122111111111111111111111111111111111", "positions_angstrom": [[0.76, 0.581, 5.78], [4.452, 4.374, 7.946], [8.65, 3.185, 6.669], [2.531, 3.97, 11.854], [9.05, 3.514, 10.128], [4.683, 7.5, 6.479], [5.706, 1.906, 5.872], [0.191, 9.733, 6.486], [2.17, 0.05, 5.127], [8.631, 1.666, 6.08], [8.848, 5.827, 12.208], [10.068, 6.894, 12.397], [9.533, 9.768, 7.629], [1.14, 1.14, 13.871], [4.379, 6.017, 5.866], [9.598, 1.997, 10.197], [1.183, 1.844, 6.705], [0.426, 0.235, 11.498], [9.316, 4.524, 11.39], [1.44, 1.197, 12.298], [5.341, 3.475, 5.608], [5.225, 7.541, 10.245], [6.373, 3.647, 11.222], [3.704, 10.429, 7.382], [3.813, 7.754, 7.835], [5.747, 5.056, 10.687], [1.87, 5.389, 12.142], [9.352, 4.511, 7.273], [2.787, 3.875, 5.969], [6.997, 1.892, 15.502], [4.206, 8.718, 5.489], [7.998, 8.813, 15.809], [9.977, 10.023, 9.18], [2.622, 9.399, 15.947], [5.871, 2.99, 15.007], [5.438, 9.829, 9.01], [7.197, 1.58, 5.33], [5.468, 2.321, 11.266], [3.559, 3.414, 9.032], [6.849, 3.885, 12.742], [8.646, 0.603, 7.322], [3.379, 4.091, 10.469], [1.56, 3.396, 6.916], [2.054, 3.38, 8.462], [4.411, 8.525, 9.221], [1.462, 2.715, 11.719], [3.446, 9.443, 11.782], [4.825, 5.854, 16.065], [2.93, 0.491, 12.092], [7.62, 7.162, 7.628], [9.89, 1.242, 5.087], [4.726, 0.668, 8.412], [6.421, 6.473, 10.43], [6.578, 1.133, 16.87], [8.622, 8.436, 7.625], [9.648, 0.398, 10.521], [7.297, 6.664, 9.108], [3.947, 1.82, 9.249], [7.05, 0.934, 14.1], [9.582, 4.357, 8.869], [0.354, 4.46, 6.637], [2.546, 8.286, 12.413], [4.675, 0.869, 5.152], [4.265, 4.461, 6.321], [7.523, 6.697, 11.661], [3.661, 10.243, 5.757], [3.278, 9.19, 10.158], [8.454, 5.859, 7.044], [1.041, 7.178, 14.314], [5.608, 1.663, 7.489], [7.462, 3.339, 10.072], [6.298, 7.531, 6.741], [4.055, 0.765, 14.895], [7.155, 1.259, 24.712], [5.464, 8.351, 21.047], [5.717, 1.258, 23.187], [6.753, 1.193, 19.208], [10.973, 4.753, 23.182], [6.83, 10.007, 22.9], [9.6, 4.752, 24.651], [4.304, 6.513, 22.707], [10.967, 1.257, 23.184], [8.15, 8.241, 20.933], [5.715, 8.259, 23.192], [4.302, 10.011, 22.704], [8.303, 10.006, 24.284], [9.562, 2.998, 22.699], [4.073, 6.563, 20.574], [8.305, 6.505, 24.285], [8.306, 3.002, 24.282], [4.446, 7.414, 16.467], [2.935, 8.271, 20.908], [4.344, 8.263, 24.664], [1.475, 4.872, 19.398], [10.672, 8.223, 21.05], [9.556, 6.508, 22.7], [4.045, 10.025, 20.569], [9.231, 10.074, 20.66], [1.903, 8.258, 24.712], [7.957, 6.606, 19.075], [3.053, 6.508, 24.289], [9.36, 2.88, 20.516], [6.838, 3.006, 22.891], [8.082, 2.68, 18.836], [2.945, 4.799, 20.782], [4.129, 3.074, 20.554], [1.589, 3.005, 22.892], [7.161, 4.754, 24.712], [1.842, 1.342, 18.84], [3.28, 1.082, 17.39], [10.066, 6.246, 16.069], [3.054, 3.005, 24.286], [5.476, 2.839, 19.091], [2.962, 1.378, 20.546], [1.582, 6.507, 22.898], [2.816, 3.3, 18.724], [1.58, 10.008, 22.898], [9.228, 6.422, 20.681], [3.05, 10.009, 24.288], [9.596, 8.257, 24.655], [10.532, 10.083, 19.113], [2.124, 0.983, 15.593], [4.346, 1.258, 24.661], [4.311, 3.004, 22.703], [6.758, 8.249, 19.458], [6.83, 6.508, 22.901], [1.909, 4.755, 24.712], [10.967, 8.258, 23.184], [5.722, 4.755, 23.188], [10.434, 6.467, 19.001], [7.874, 9.947, 19.053], [0.627, 8.409, 17.397], [9.552, 10.008, 22.698], [5.441, 4.753, 20.978], [10.662, 1.291, 21.02], [7.156, 8.257, 24.715], [5.465, 1.128, 20.97], [8.096, 1.256, 20.841], [1.903, 1.261, 24.713], [10.71, 4.776, 21.023], [1.395, 8.314, 19.476], [8.25, 3.004, 15.406], [4.349, 4.756, 24.657], [9.596, 1.252, 24.657], [1.968, 2.966, 15.964], [9.149, 6.528, 17.596], [8.205, 4.631, 20.661], [4.611, 9.846, 16.63], [3.334, 5.381, 15.488], [8.354, 10.318, 11.362], [3.512, 3.479, 13.05], [5.012, 9.608, 12.338], [6.179, 5.654, 15.217], [10.182, 3.609, 16.708], [9.772, 6.825, 14.421], [8.684, 4.778, 17.517], [6.696, 4.656, 18.952], [6.506, 9.178, 15.248], [1.489, 4.995, 17.31], [10.24, 9.959, 17.37], [1.998, 7.128, 16.242], [8.621, 5.47, 13.815], [4.739, 4.733, 17.298], [5.32, 9.865, 18.87], [8.667, 8.239, 14.398], [1.423, 6.971, 12.611], [5.438, 6.672, 19.114], [2.553, 6.66, 19.017], [7.141, 9.56, 12.972], [10.773, 3.081, 18.907], [0.609, 0.96, 17.021], [2.578, 9.891, 19.075], [7.118, 4.352, 14.44], [8.93, 10.046, 16.258], [4.85, 1.891, 13.242], [7.962, 7.764, 17.021], [3.036, 4.059, 16.909]]}, "run_times": ["melt and quench of 2 cells with the learned potential PET-MAD, 64 runs (177 atoms): 2,208 to 4,843 s each on 4 vCPUs (AMD EPYC, Intel Xeon).", "r²SCAN relaxation, 127 runs (177 atoms): 506 to 12,526 s each on 16 vCPUs (AMD EPYC, Intel Xeon).", "HSE06 single point, 4 runs (177 atoms): 598 to 713 s each on 16 vCPUs (AMD EPYC).", "r²SCAN relaxation, with no result as it passed its time limit: 21,604 s on 16 vCPUs (AMD EPYC)."]}